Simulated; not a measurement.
{"formula": "Cs2LiCrO4", "space_group": "Cc", "property": "magnetic ground state among collinear orders", "method": {"name": "r²SCAN+U (U = 1 eV on Cr)", "program": "dft", "known_error": "On oxides and halides with a U in our tests, it told rightly whether a magnet has a net moment or is an antiferromagnet in 158 of 184, missed measured ordered moments by 0.3 μB on average, and gave an order to 10 of 11 that really have none. Its competing phases and elements may have used any of our builds. Put on one zero, their energies agreed within 0.13 meV per atom in nine of ten, but about one magnetic run in fifty ended in another state."}, "notes": ["The moments are spins alone, and a site's is that within a sphere whose radius is about 0.4 of its atom's shortest bond.", "With a U, an order of the d orbitals can distort a crystal far more than it really does."], "caution": "Some of these results are doubtful; see the notes after them.", "structure": {"cell": {"a": 6.016, "b": 12.147, "c": 8.194, "beta": 91.28}, "sites": [["Cs", "4a", 0, 0.0719, 0], ["Cs", "4a", 0.0087, 0.3933, 0.1385], ["Li", "4a", 0.0051, 0.2069, 0.4165], ["Cr", "4a", 0.0061, 0.2998, 0.6981], ["O", "4a", 0.0012, 0.3611, 0.51], ["O", "4a", 0.0099, 0.1624, 0.6494], ["O", "4a", 0.2418, 0.34, 0.7982], ["O", "4a", 0.2707, 0.1739, 0.3006]], "relaxed_in": "r²SCAN+U (U = 1 eV on Cr)", "starting_structure": "a guess, made by putting other elements into another crystal's structure, and relaxing or resizing it with learned potentials"}, "values": {"magnetic_order": "ferromagnetic", "kind_of_order_is_decided_in_this_method": false, "net_moment_μB_per_formula_unit": 1.0, "magnetisation_T": 0.078, "site_moments_μB": {"Cr": 0.77}, "list_of_orders": [{"order": "parallel spins", "energy_meV_per_magnetic_atom": 0}, {"order": "spins opposed in none of the Cr–Cr pairs at 5.17 Å, none at 5.28 Å, all at 6.36 Å and all at 6.78 Å", "energy_meV_per_magnetic_atom": 0.1}, {"order": "spins opposed in half of the Cr–Cr pairs at 5.17 Å, half at 5.28 Å, half at 6.36 Å and none at 6.78 Å", "energy_meV_per_magnetic_atom": 1.2}, {"order": "spins opposed in half of the Cr–Cr pairs at 5.17 Å, half at 5.28 Å, half at 6.36 Å and all at 6.78 Å", "energy_meV_per_magnetic_atom": 1.2}, {"order": "spins opposed in all of the Cr–Cr pairs at 5.17 Å, none at 5.28 Å, half at 6.36 Å and half at 6.78 Å", "energy_meV_per_magnetic_atom": 1.9}]}, "ground_state": {"method": "r²SCAN+U", "program": "dft", "energy_above_hull_meV_per_atom": 0}, "notes_on_the_results": {"notes": ["By their coarse meshes of k-points, the list's energies can be several meV off.", "The crystal's relaxation began in space group Cmc2_1 with 16 atoms in the primitive cell, and didn't keep that symmetry.", "The magnetic order is undecided, since the lowest states are too close to rank with confidence. One of them has opposed spins and no net moment, and the values are for another.", "This is the lowest state found from nine collinear starts. The list's distances and energies, per Cr, are from rougher runs with fewer k-points, on the structure relaxed from parallel spins. With the full k-points, and relaxed only where that promised a gain, the best other state lies 0.1 meV per Cr higher. In the rougher runs, an opposed order at +1.5 meV per Cr has a gap in r²SCAN+U that is 0.08 eV wider than parallel spins'. The list leaves out further states, from +1.5 up.", "The electrons with a U may settle in several states, and this is the lowest that a search found in this cell. The orbitals with a U have less symmetry than the starting structure, and the atoms were free to follow.", "In our tests on oxides of tetravalent or pentavalent Cr, so narrow a gap in r²SCAN with a U was typically a quarter of HSE06's. So it may be several times too narrow, though the only one that we could set against measurement was too wide."]}}